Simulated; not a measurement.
{"formula": "PbZn2Br6", "space_group": "C2/c", "property": "relaxed structure and formation energy", "method": {"name": "r²SCAN+rVV10", "program": "dft"}, "notes": ["A learned potential took the relaxation's first steps, and DFT finished it. No distortion of lower symmetry was looked for, except any that an order of spins or orbitals brings, so the crystal may be unstable against one.", "The values with spin–orbit coupling rest on a further run, with no atom moved. All the others leave it out. In our tests on four compounds of Pb, formation energies lay 0.12 eV per atom below measured enthalpies on average without the coupling, and 0.03 below with it.", "The hull is built from a list of measured and predicted phases of these elements, in the same method. Most of those were relaxed by a learned potential and then loosely by DFT, which in a few left the potential's cell as it was.", "Without spin–orbit coupling, which lowers free atoms of Tl, Pb, Bi and Po, the cohesive energy is too high.", "A label such as Br1 counts that element's sites, in the structure's order.", "The formation energy is relative to fcc Pb, hcp Zn and solid Br₂.", "Our list of phases has no other structure of this formula, so none was compared.", "Without spin–orbit coupling, the gap in r²SCAN+rVV10 of a halide of Tl or Pb is typically about 10% too narrow.", "With spin–orbit coupling a gap in r²SCAN+rVV10 is usually too narrow, so it needn't be nearer the real one than the gap without."], "structure": {"cell": {"a": 13.358, "b": 12.459, "c": 6.872, "beta": 100.67}, "sites": [["Pb", "4e", 0, 0.1198, 0.25], ["Zn", "8f", 0.1887, 0.4247, 0.3021], ["Br", "8f", 0.1265, 0.0867, 0.6605], ["Br", "8f", 0.1286, 0.2729, 0.0997], ["Br", "8f", 0.1328, 0.4143, 0.6151]], "relaxed_in": "r²SCAN+rVV10", "before_relaxation": {"source": "a calculated one from the Alexandria database", "space_group": "C2/c", "cell": {"a": 13.828, "b": 12.873, "c": 7.127, "beta": 102.06}, "sites": [["Pb", "4e", 0, 0.1246, 0.25], ["Zn", "8f", 0.1949, 0.4243, 0.2966], ["Br", "8f", 0.1228, 0.081, 0.6544], ["Br", "8f", 0.1313, 0.2708, 0.1124], ["Br", "8f", 0.1383, 0.4221, 0.5993]]}}, "values": {"formation_energy_eV_per_atom": -0.992, "energy_above_hull_meV_per_atom": 34, "cohesive_energy_eV_per_atom": 2.7, "band_gap_eV": 3.43, "gap_is_direct": false, "least_direct_gap_eV": 3.47, "density_g_per_cm3": 4.83, "volume_Å3_per_atom": 31.22, "magnetic_order": "none", "formation_energy_with_spin_orbit_eV_per_atom": -0.959, "band_gap_with_spin_orbit_eV": 2.99, "least_direct_gap_with_spin_orbit_eV": 3.06, "dimensions_of_bonding": 3, "is_polar": false, "nearest_neighbours_Å": {"Zn–Br": 2.4, "Pb–Br": 2.88}, "neighbours": {"Pb": "6 Br (2 at 2.88, 2 at 3.04 and 2 at 3.20 Å) [PbBr₆ octahedron, uneven bonds, angles 73 to 99°]", "Zn": "4 Br at 2.40 to 2.44 Å [ZnBr₄ tetrahedron, angles 104 to 114°]", "Br1": "1 Zn at 2.44 Å and 2 Pb at 3.04 and 3.20 Å", "Br2": "1 Zn at 2.40 Å and 1 Pb at 2.88 Å (Zn–Br–Pb 118°)", "Br3": "2 Zn at 2.41 and 2.42 Å (108° apart)"}, "shortest_distances_of_other_pairs_Å": {"Zn–Zn": 3.91}, "lowest_mixture_of_other_formulas": [{"formula": "ZnBr2", "space_group": "I4_1/acd", "share_of_atoms": 0.667, "formation_energy_eV_per_atom": -1.011, "structure_is_from": "the Materials Project"}, {"formula": "PbBr2", "space_group": "Pnma", "share_of_atoms": 0.333, "formation_energy_eV_per_atom": -1.055, "structure_is_from": "the Materials Project"}], "energy_above_that_mixture_meV_per_atom": 34}, "notes_on_the_results": {"notes": ["Through its 6 Br, Pb shares edges with 2 Pb, and corners with 6 Zn. Through its 4 Br, Zn shares corners with 3 Pb and 2 Zn (Zn–Br–Zn 108°).", "No moments survive from a start with parallel spins.", "The band gap is indirect, from the zone-boundary point k = (1, 0, 0) to the zone-boundary point k = (0.5, 0.5, −0.5). The least direct gap lies at the zone-boundary point k = (1, 0, 0). Here k is in the reciprocal axes of the conventional cell."], "on_the_method": {"known_error": "On compounds with a large volume per atom in our tests, it missed measured formation enthalpies by 0.06 eV per atom and volumes by 1.7% on average. Its competing phases and elements may have used any of our builds. Put on one zero, their energies agreed within 0.13 meV per atom in nine of ten, but about one magnetic run in fifty ended in another state."}}, "run_times": {"relaxation_and_ground_state": ["The learned potential PET-MAD, first guess at the structure, which DFT may not use (18 atoms): 9 s on 4 vCPUs (AMD EPYC).", "r²SCAN+rVV10 single point, 2 runs (18 atoms): 9 s (75 k-points) and 16 s (24 k-points, spin-polarised) on 16 vCPUs (Intel Xeon).", "r²SCAN+rVV10 single point (18 atoms, 12 k-points): 11 s on 4 vCPUs (Intel Xeon).", "r²SCAN+rVV10 relaxation (18 atoms, 24 k-points, 6 steps): 10 s on 16 vCPUs (Intel Xeon).", "r²SCAN+rVV10 single point with band energies, 3 runs (18 atoms, 24 k-points): from 7 s (bands at 15 k-points) to 15 s (bands at 37 k-points) on 16 vCPUs (Intel Xeon), summing to 36 s.", "r²SCAN+rVV10+SOC single point with band energies, 2 runs (18 atoms, 12 k-points): 22 s (bands at 10 k-points) and 51 s (with a search for the band edges over many further k-points) on 16 vCPUs (Intel Xeon).", "Together these used 40 vCPU-minutes."]}}